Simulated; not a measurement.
{"formula": "EuMn2P2", "space_group": "P-3m1", "property": "plasma frequency and Fermi velocity", "method": {"name": "r²SCAN", "program": "The DFT code and BoltzTraP2 26.3.1", "known_error": "In our tests on 28 metals, its plasma frequencies missed the measured ones by 13% in the median and were mostly too high, most of all in the magnets Fe and FeSn, at 1.7 and 2.6 times the measured."}, "notes": ["BoltzTraP2 interpolated the bands from 332 irreducible k-points. The sums over the Fermi surface are at 300 K, without spin–orbit coupling. The plasma frequency is Drude's, unscreened. All electrons are taken to have one mean free path λ, which isn't calculated. Correlations that make electrons heavier are left out.", "r²SCAN puts europium's filled 4f states too high, so the real crystal may be a semiconductor, with no Fermi surface.", "These are the figures of the magnetic order that is given, and can change much with that order.", "The remaining notes are on the crystal's structure and ground state.", "r²SCAN can make the volume of a compound of divalent Eu 5% too small.", "r²SCAN can give a metal moments that are too large, or that the real one lacks, and can choose the wrong order.", "r²SCAN's large moments on Mn made several metals' volumes over 5% too large in our tests."], "caution": "The crystal's structure or ground state is in some doubt; see the notes after the results.", "values": {"plasma_frequency_eV": 1.46, "rms_fermi_velocity_1e5_m_per_s": 2.16, "resistivity_times_mean_free_path_1e-16_ohm_m2": 55.5, "lowest_plasma_frequency_eV": 0.4, "highest_plasma_frequency_eV": 1.76, "resistivity_times_mean_free_path_along_best_axis_1e-16_ohm_m2": 38.2, "resistivity_times_mean_free_path_along_worst_axis_1e-16_ohm_m2": 579}, "structure": {"cell": {"a": 4.091, "c": 6.865}, "sites": [["Eu", "1a", 0, 0, 0], ["Mn", "2d", "1/3", "2/3", 0.3815], ["P", "2d", "1/3", "2/3", 0.7313]], "relaxed_in": "r²SCAN", "starting_structure": "a measured one from the Crystallography Open Database"}, "ground_state": {"method": "r²SCAN", "program": "dft", "energy_above_hull_meV_per_atom": 0, "magnetic_order": "antiferromagnetic", "kind_of_order_is_decided_in_this_method": false}, "notes_on_the_results": {"notes": ["The plasma frequency is 1.76 eV in the ab plane and 0.40 along c, with a root mean square of 1.46. On their own k-mesh, these sums have 0.35 states per eV and atom at the Fermi level.", "The resistivity times λ is 38.2 × 10⁻¹⁶ Ω m² in the ab plane and 579 along c, with a harmonic mean of 55.5.", "The remaining notes are on the crystal's structure and ground state.", "An atom of Mn has a shortest bond of 2.40 Å, against 2.53 in the starting structure.", "The magnetic order is undecided, since the lowest states are too close to rank with confidence.", "r²SCAN puts europium's filled 4f states too high, which often closes a gap. In that functional the crystal's electrons nearly fill whole bands, so the real one may well be a semiconductor."]}, "run_times": {"this_property": ["r²SCAN single point with band energies, 5 runs (10 atoms, 676 k-points, spin-polarised): from 23 s (bands at 132 k-points) to 75 s (bands at 320 k-points) on 16 vCPUs, summing to 3.5 min.", "BoltzTraP2, band interpolation and Boltzmann transport, 3 runs (10 atoms, 24 bands): from 5 s (69 irreducible k-points) to 7 s (332 irreducible k-points) on 4 vCPUs (Intel Xeon), summing to 18 s.", "Together these used 58 vCPU-minutes."]}}